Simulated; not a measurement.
{"material": "amorphous B₅₈Si₄₂ oxynitride with 28% N", "family": "silicate glasses and oxynitrides", "design": {"base": "B", "second": "Si", "second_percent": 42, "third": null, "third_percent": 0, "fourth": null, "fourth_percent": 0, "nitrogen": 28}, "nominal_atomic_percent": {"B": 23.2, "N": 16.8, "O": 43.2, "Si": 16.8}, "method": "The learned potential PET-MAD-S 1.6 cooled 6 melts of about 100 atoms (starting temperature 3800 to 4400 K) at 110 to 120 K/ps, with its pressure corrected to DFT's, to 45% of their starting temperature, and then to 300 K in a few ps. r²SCAN+rVV10 then relaxed each glass's atoms and volume at 0 K. Springs kept the hot anions from pairing. So fast a quench leaves more disorder than a real glass has, and the composition may really crystallise or unmix. VASP then calculated the cells in r²SCAN+rVV10 at one k-point, without spin. A cell counts as relaxed if no force is over 0.15 eV/Å. A learned potential proposes how the ions follow a strain or a field, and directions in which it slides are pinned. That can leave one cell's modulus a fifth too high. The moduli are Voigt's averages, an upper bound. Neighbours are counted within 1.32 times the cation's usual distance to its three nearest anions, and their means are over the cations. The mean bond length averages each kind of bond's median. The formation energy is from the elements' crystals and molecules, whose runs had their own cutoff and k-meshes, with no correction. The electrons' responses are plain r²SCAN's. The spectrum is of independent electrons on a finer mesh, with the empty bands raised by HSE06's shift. Tauc's line is fitted where α is 30,000 to 200,000 per cm, and no gap is given where it ends well below the cells' lowest transitions. The index is at 633 nm, from ε∞ in a finite field, with that spectrum's dispersion.", "check_against_measurements": {"summary": "Against measurements on dense films and bulk glasses of oxides and oxynitrides, this method's mean error, and its root-mean-square error in a change, were: density 1% low and 5% (45 cases); Young's modulus 18% low and 21% (29 cases); index 1% high and 3% (34 cases); dielectric constant κ 3% low and 37% (76 cases); Tauc gap 13% low and 23% (31 cases, and 1 with no value). Over amorphous materials of all sorts, they were 1% high and 2% for 50 bond lengths, and 1% high and 13% for 53 coordination numbers. No formation energy or thermal conductivity was compared.", "properties": {"density": {"bar": "met", "least_change_taken_as_resolved": "12%"}, "Young's modulus": {"bar": "missed, with an error in a change of 21% (23% among films), against a bar of 11% and 64% for predicting no change", "least_change_taken_as_resolved": "26%"}, "refractive index": {"bar": "missed, with an error in a change of 4.1% among films, against a bar of 3.5% and 19% for predicting no change", "least_change_taken_as_resolved": "7%"}, "dielectric constant κ": {"bar": "missed, with an error in a change of 37% (45% among films), against a bar of 15% and 90% for predicting no change", "least_change_taken_as_resolved": "57%"}, "Tauc gap": {"bar": "missed, with an error in a change of 23%, against a bar of 9% and 39% for predicting no change", "least_change_taken_as_resolved": "26%"}, "mean bond length": {"bar": "missed, with an error in a change of 2.7% among films, against a bar of 2% and 22% for predicting no change", "least_change_taken_as_resolved": "4%"}, "mean coordination number": {"bar": "missed, with an error in a change of 13% (15% among films), against a bar of 10% and 69% for predicting no change", "least_change_taken_as_resolved": "17%"}}}, "density_g_per_cm3": {"mean": 2.147, "standard_error": 0.053, "cells": 6}, "youngs_modulus_gpa": {"mean": 70.001, "standard_error": 3.646, "cells": 6}, "refractive_index": {"mean": 1.575, "standard_error": 0.023, "cells": 4}, "static_dielectric_constant": {"mean": 4.15, "standard_error": 0.172, "cells": 4}, "tauc_gap_ev": {"mean": 5.352, "standard_error": 0.187, "cells": 4}, "mean_coordination": {"mean": 3.392, "standard_error": 0.008, "cells": 6}, "mean_bond_length_angstrom": {"mean": 1.53, "standard_error": 0.001, "cells": 6}, "formation_energy_ev_per_atom": {"mean": -2.161, "standard_error": 0.007, "cells": 6}, "reuss_lower_bound_on_youngs_modulus_gpa": 55.1, "neighbours": {"B": {"N": {"number": 1.223, "median_distance_angstrom": 1.454}, "O": {"number": 1.719, "median_distance_angstrom": 1.372}}, "N": {"B": {"number": 1.683, "median_distance_angstrom": 1.454}, "Si": {"number": 1.218, "median_distance_angstrom": 1.726}}, "O": {"B": {"number": 0.923, "median_distance_angstrom": 1.372}, "Si": {"number": 1.089, "median_distance_angstrom": 1.625}}, "Si": {"N": {"number": 1.218, "median_distance_angstrom": 1.726}, "O": {"number": 2.792, "median_distance_angstrom": 1.625}}}, "spectrum": {"note": "Near and below the gap it includes the defect states that so fast a quench leaves.", "photon_energy_ev": [4.4, 4.9, 5.4, 5.9, 6.4, 6.9, 7.4, 7.9, 8.4], "epsilon_2": [0.005, 0.007, 0.005, 0.039, 0.185, 0.404, 0.627, 0.985, 1.239]}, "notes_on_the_results": {"remarks": ["HSE06's highest filled and lowest empty levels at Γ, which may be a defect's, lie 5.85, 5.69, 4.14, 5.61 eV apart in the cells. It puts the six levels on each side of the gap 0.95 eV further apart, on average, than r²SCAN does.", "Tauc's line is fitted to the cells' mean r²SCAN spectrum of independent electrons, raised by that much, where α is 30,000 to 200,000 cm⁻¹. α first reaches 10,000 cm⁻¹ at 5.65 eV and 100,000 cm⁻¹ at 7.00 eV.", "The cells' own indices are 1.510, 1.576, 1.622, 1.590, and those cells' mean density is 2.117 g/cm³."]}, "run_times": ["melt and quench on the learned potential PET-MAD-S 1.6 (with VASP's single points, to correct its pressure), 6 runs (100 atoms): 7,195 to 9,076 s each on 4 vCPUs (AMD EPYC).", "r²SCAN+rVV10 relaxation in VASP, 6 runs (100 atoms): 307 to 617 s each on 16 vCPUs (AMD EPYC, Intel Xeon).", "r²SCAN response to a field in VASP, 4 runs (100 atoms): 978 to 1,528 s each on 16 vCPUs (AMD EPYC, Intel Xeon).", "r²SCAN+rVV10 force constants in VASP, 4 runs (100 atoms): 411 to 1,035 s each on 16 vCPUs (AMD EPYC, Intel Xeon).", "r²SCAN+rVV10 elastic constants in VASP, 6 runs (100 atoms): 543 to 1,218 s each on 16 vCPUs (AMD EPYC, Intel Xeon).", "HSE06 levels in VASP, 4 runs (100 atoms): 118 to 184 s each on 16 vCPUs (AMD EPYC).", "r²SCAN optical spectrum in VASP, 4 runs (100 atoms): 421 to 679 s each on 16 vCPUs (AMD EPYC, Intel Xeon).", "r²SCAN response to a field in VASP (again, by damped steps, as the Born charges had missed their sum rule) (100 atoms): 1,214 s on 16 vCPUs (Intel Xeon)."]}